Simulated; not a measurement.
{"formula": "SnBrCl", "space_group": "Pnma", "property": "Seebeck coefficient against doping and temperature", "of": {"carriers": "holes"}, "method": {"name": "Boltzmann equation at a constant relaxation time, on HSE06's bands with spin–orbit coupling, as our own script fitted them to its levels and r²SCAN's", "program": "The DFT code and BoltzTraP2 26.3.1", "known_error": "In our only tests with gaps over 1 eV in r²SCAN, on three oxides and TiCoSb, whose gaps reach 2.2 eV, it fell short of all 14 measured coefficients, typically by a third. Our checks add no k-points between the lines that a note describes, so a value can occasionally be off by several times what they show, above all where many bands cross near an edge, as in a supercell."}, "notes": ["Each mass is that of one parabolic band with as many holes and the same conductivity or Seebeck coefficient.", "The values without an axis are for grains of all orientations side by side.", "While one sign of carrier conducts, the coefficient depends on how the relaxation time changes with energy, and not on its length. The second set of values has scattering in proportion to the density of states, which in doped crystals missed measurements by more, nearly always falling short, and sometimes had the wrong sign.", "Doping only moves the Fermi level in the static crystal's bands, which is crude at 10²¹ per cm³. Phonon drag and polarons are left out, and whether the crystal can be so doped or so heated isn't calculated.", "The remaining notes are on the crystal's structure and ground state.", "The gap of a halide in r²SCAN+rVV10 is typically 25 to 35% too narrow, by our tests."], "caution": "Some of these results are doubtful; see the notes after them.", "structure": {"cell": {"a": 8.3, "b": 4.18, "c": 9.817}, "sites": [["Sn", "4c", 0.1406, 0.25, 0.162], ["Br", "4c", -0.0038, 0.25, 0.6736], ["Cl", "4c", 0.3489, 0.25, 0.445]], "relaxed_in": "r²SCAN+rVV10", "starting_structure": "a calculated one from the Materials Cloud three-dimensional crystals database, as copied in the data set Massive Atomic Diversity"}, "values": {"net_doping_per_cm3": [1e+18, 1e+19, 1e+20, 1e+21], "seebeck_coefficient_microvolt_per_K": {"300 K": [664, 466, 272, 104], "600 K": [745, 547, 349, 158], "900 K": [784, 586, 388, 192]}, "seebeck_coefficient_with_scattering_by_density_of_states_microvolt_per_K": {"300 K": [606, 409, 219, 67], "600 K": [696, 498, 301, 118], "900 K": [744, 546, 348, 159]}, "seebeck_coefficient_by_axis_microvolt_per_K": {"a": {"300 K": [674, 476, 281, 112], "600 K": [757, 558, 361, 169], "900 K": [795, 597, 399, 203]}, "b": {"300 K": [662, 464, 270, 98], "600 K": [738, 539, 342, 149], "900 K": [775, 576, 378, 182]}, "c": {"300 K": [638, 440, 249, 95], "600 K": [734, 535, 339, 156], "900 K": [782, 584, 386, 195]}}, "conductivity_over_relaxation_time_1e18_per_ohm_m_s": {"300 K": [0.018, 0.18, 1.8, 17], "600 K": [0.016, 0.16, 1.6, 15], "900 K": [0.014, 0.14, 1.4, 13]}, "conductivity_over_relaxation_time_by_axis_1e18_per_ohm_m_s": {"a": {"300 K": [0.02, 0.2, 2.0, 21], "600 K": [0.02, 0.2, 2.0, 20], "900 K": [0.018, 0.18, 1.8, 18]}, "b": {"300 K": [0.028, 0.28, 2.8, 26], "600 K": [0.024, 0.24, 2.4, 22], "900 K": [0.02, 0.2, 2.0, 18]}, "c": {"300 K": [0.0056, 0.056, 0.54, 4.4], "600 K": [0.0044, 0.044, 0.43, 3.9], "900 K": [0.0037, 0.037, 0.37, 3.4]}}, "fermi_level_below_the_valence_band_top_eV": {"300 K": [-0.13, -0.07, -0.01, 0.09], "600 K": [-0.32, -0.2, -0.08, 0.07], "900 K": [-0.53, -0.36, -0.17, 0.03]}, "conductivity_mass_in_electron_masses": {"300 K": [1.6, 1.6, 1.6, 1.6], "600 K": [1.7, 1.7, 1.7, 1.8], "900 K": [2.0, 2.0, 2.0, 2.1]}, "seebeck_mass_in_electron_masses": {"300 K": [3.7, 3.8, 3.8, 3.8], "600 K": [3.5, 3.5, 3.5, 3.3], "900 K": [3.2, 3.2, 3.2, 3.0]}, "highest_power_factor_over_relaxation_time_1e10_W_per_m_K2_s": {"300 K": 20, "600 K": 38, "900 K": 49}, "doping_at_that_power_factor_per_cm3": {"300 K": 6e+20, "600 K": 9e+20, "900 K": 1e+21}, "seebeck_coefficient_at_that_power_factor_microvolt_per_K": {"300 K": 136, "600 K": 170, "900 K": 192}, "gap_of_these_bands_eV": 3.33}, "ground_state": {"method": "r²SCAN+rVV10", "program": "dft", "energy_above_hull_meV_per_atom": 0, "magnetic_order": "none"}, "notes_on_the_results": {"notes": ["The bands are r²SCAN's, corrected by a fit to HSE06's own levels at 39 k-points. Near the edges the fit misses a point that is left out of it by about 2 meV, on average.", "The bands have a gap of 3.33 eV, against a gap of 2.90 eV in r²SCAN with spin–orbit coupling.", "Within 0.3 eV of their top, the valence bands have maxima at the zone-boundary point k = (0, 0, 0.5) (one valley, shared by 2 bands) and at the zone-boundary point k = (0, 0.5, 0.5) (one valley, shared by 2 bands, 0.02 eV lower). Here k is in the reciprocal axes of the conventional cell. Valleys with a barrier of under 15 meV between them count as one. Where two bands cross, the interpolation can make the crossing look like a valley.", "The sums count the calculated bands' states within 1.2 eV of the band edges, with BoltzTraP2's limit on the Fermi function's argument (fd._FD_XMAX) set to 60. For the second set, our script finds the mean squared velocity at each energy in bins of 0.005 meV, on up to eight randomly shifted k-meshes.", "BoltzTraP2 interpolated the bands from 433 k-points that symmetry leaves distinct, and misses further points near the edges by about 1 meV. The crystal's lattice planes lie up to 9.8 Å apart, so each k-point near a band edge was put on a line of 12 across the zone, at right angles to those planes. As a check, the sums were repeated with lines of half as many, and with a Fourier series that is smoother from one line to the next, each time with other random shifts. That changes the given tables of Seebeck coefficients and conductivities by 1% or less, with a coefficient's size taken as at least 86 μV/K and at most 500.", "The highest power factor is sought among the dopings of 10¹⁷ to 10²¹ per cm³ that give the coefficient the carriers' own sign, and leave the Fermi level within 0.5 eV of the gap. At 900 K it is still rising at one of those limits."]}, "run_times": {"this_property": ["r²SCAN single point, 2 runs (12 atoms): 8 s (36 k-points) and 13 s (120 k-points) on 4 vCPUs (AMD EPYC).", "r²SCAN single point with band energies (12 atoms, 36 k-points, bands at 68 k-points): 9 s on 16 vCPUs (AMD EPYC).", "r²SCAN single point with band energies, 2 runs (12 atoms, 36 k-points): 9 s (bands at 7 k-points) and 12 s (bands at 28 k-points) on 4 vCPUs (AMD EPYC).", "r²SCAN+SOC single point with band energies, 5 runs (12 atoms, 36 k-points): from 7 s (bands at 8 k-points) to 49 s (bands at 120 k-points) on 16 vCPUs (AMD EPYC), summing to 1.9 min.", "Gaussian-process model of a hybrid's correction to the bands, 3 runs: 1 to 2 s each on 4 vCPUs (Intel Xeon), summing to 4 s.", "HSE06+SOC single point with band energies, 2 runs (12 atoms, 12 k-points, light settings): 1.8 min (bands at 13 k-points) and 4.1 min (bands at 18 k-points) on 16 vCPUs.", "r²SCAN+SOC single point with band energies, 2 runs (12 atoms, 36 k-points): 66 s (bands at 109 k-points) and 1.9 min (bands at 110 k-points) on 16 vCPUs (Intel Xeon).", "BoltzTraP2, band interpolation and Boltzmann transport, 3 runs (12 atoms, 9 bands): from 8 s (329 irreducible k-points) to 10 s (433 irreducible k-points) on 4 vCPUs (AMD EPYC), summing to 27 s.", "BoltzTraP2, band interpolation and search for valleys (12 atoms, 9 bands, 220 irreducible k-points): 3 s on 4 vCPUs (AMD EPYC).", "Together these used 3.0 vCPU-hours."]}}